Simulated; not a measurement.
{"material": "Cu₅Sn₄ with Pd on 2 of 15 Cu sites and Pb on 6 of 12 Sn sites", "family": "alloyed compounds of solder joints and wire bonds", "design": {"compound": "Cu5Sn4", "pad_additive": "Pd", "pad_percent": 10, "solder_additive": "Pb", "solder_percent": 50}, "formula": "Cu13Pd2Sn6Pb6", "started_from": "a structure of the plain compound from a list of calculated crystals, which a learned potential may have relaxed", "space_group_of_that_start": "C2", "method": "r²SCAN, at 0 K, with the cell and atoms relaxed and without spin–orbit coupling", "check_against_measurements": {"summary": "For plain compounds the change of volume passed its check against diffraction, where differences between two missed by 1.6 percentage points (root mean square, 106 crystals), or 2.1 for those of Fe and Co (19). So did an additive's effect on it in alloys without Fe or Co, missing by 0.8 in 10 series. The heat was compared with calorimetry on 52 crystals, and on 11 additions, whose effects it missed by 3.7 kJ for each mole of atoms, against a bar of 2.5, and the energy above rivals is unchecked.", "properties": {"change of volume": {"bar": "missed, with an error in an additive's effect of 1.01 percentage points in alloys with Fe or Co, the only ones that missed, against a bar of 1 and 1.7 for predicting no change", "least_change_taken_as_resolved": "2.2 percentage points"}, "heat of reaction": {"bar": "missed, with an error in a change of 11 kJ for each mole of atoms, against a bar of 8 and 27 for predicting no change", "least_change_taken_as_resolved": "11.1 kJ/mol of atoms"}}}, "warnings": "The compound is in the lowest of the ordered structures that were tried, which isn't always the one that is known, and it may form only when hot or under pressure. Most measured compounds of Cu, Ni, Fe and Co give out more heat than is calculated, so a positive heat needn't mean that one doesn't form. The rivals are the elements and a list of binary compounds, calculated in the same way, with no solid solutions or ternary compounds. Phonons aren't tested.", "volume_change_on_forming_from_the_solid_elements_percent": -5.38, "heat_of_formation_kJ_per_mole_of_atoms": -2.43, "energy_above_its_rivals_kJ_per_mole_of_atoms": 7.3, "rivals_lowest_mixture_by_shares_of_the_atoms": {"Cu": 0.407, "Pb": 0.222, "CuSn": 0.148, "PdSn2": 0.222}, "largest_move_of_an_atom_on_relaxing_angstrom": 0.18, "largest_strain_of_the_cells_shape_percent": 1.2, "passes_the_test_of_stability": false, "test_of_stability": "On relaxing, no atom moves by over 0.6 Å and the cell's shape strains by at most 12%. The crystal also lies at most 5 kJ for each mole of atoms above its rivals, or, if the compound without additives already lies above its own rivals, at most 5 kJ more than that.", "volume_cubic_angstrom_per_atom": 18.606, "density_g_per_cm3": 9.898, "structure_before_relaxing": {"cell_angstrom": [[6.4769, -3.7329, 0.0], [6.4769, 3.7329, 0.0], [-0.0991, 0.0, 10.3632]], "symbols": ["Cu", "Cu", "Cu", "Cu", "Cu", "Cu", "Cu", "Cu", "Cu", "Cu", "Cu", "Cu", "Cu", "Pd", "Pd", "Pb", "Pb", "Pb", "Pb", "Sn", "Sn", "Sn", "Sn", "Sn", "Sn", "Pb", "Pb"], "fractional_positions": [[0.32092, 0.67908, 0.0], [0.97927, 0.00331, 0.37663], [0.99669, 0.02073, 0.62337], [0.99635, 0.98901, 0.12533], [0.01099, 0.00364, 0.87467], [0.97402, 0.68583, 0.25008], [0.31417, 0.02598, 0.74992], [0.66216, 0.68824, 0.37706], [0.31176, 0.33784, 0.62294], [0.64706, 0.68646, 0.12528], [0.31354, 0.35294, 0.87472], [0.29863, 0.38073, 0.12536], [0.61927, 0.70137, 0.87464], [0.29411, 0.36816, 0.37626], [0.63184, 0.70589, 0.62374], [0.67828, 0.32172, 0.0], [0.65138, 0.34862, 0.5], [0.62235, 0.05179, 0.24968], [0.94821, 0.37765, 0.75032], [0.31383, 0.04447, 0.01943], [0.95553, 0.68617, 0.98057], [0.31209, 0.02528, 0.48002], [0.97472, 0.68791, 0.51998], [0.34171, 0.67776, 0.26952], [0.32224, 0.65829, 0.73048], [0.96978, 0.32859, 0.24983], [0.67141, 0.03022, 0.75017]]}, "structure_after_relaxing": {"cell_angstrom": [[6.4042, -3.7646, -0.0129], [6.4042, 3.7646, -0.0129], [-0.1186, 0.0, 10.4185]], "symbols": ["Cu", "Cu", "Cu", "Cu", "Cu", "Cu", "Cu", "Cu", "Cu", "Cu", "Cu", "Cu", "Cu", "Pd", "Pd", "Pb", "Pb", "Pb", "Pb", "Sn", "Sn", "Sn", "Sn", "Sn", "Sn", "Pb", "Pb"], "fractional_positions": [[0.32109, 0.67891, -0.0], [1.00347, -0.0195, 0.37876], [1.0195, -0.00347, 0.62124], [1.01673, 0.97135, 0.1249], [0.02865, -0.01673, 0.8751], [0.97071, 0.69229, 0.24725], [0.30771, 0.02929, 0.75275], [0.65596, 0.70079, 0.36801], [0.29921, 0.34404, 0.63199], [0.63696, 0.69671, 0.12366], [0.30329, 0.36304, 0.87634], [0.27958, 0.3952, 0.11832], [0.6048, 0.72042, 0.88168], [0.29147, 0.37217, 0.37924], [0.62783, 0.70853, 0.62076], [0.68158, 0.31842, -0.0], [0.65668, 0.34332, 0.5], [0.62022, 0.05804, 0.2433], [0.94196, 0.37978, 0.7567], [0.30986, 0.04905, 0.01514], [0.95095, 0.69014, 0.98486], [0.31628, 0.02419, 0.48657], [0.97581, 0.68372, 0.51343], [0.34255, 0.67639, 0.26444], [0.32361, 0.65745, 0.73556], [0.97069, 0.32486, 0.2512], [0.67514, 0.02931, 0.7488]]}, "additives_sites": "One ordered arrangement, the lowest that the learned potential PET-MAD found on relaxing candidates. It also gave the starting volume.", "run_times": ["search of arrangements with the learned potential PET-MAD (27 atoms): 135 s on 16 vCPUs (AMD EPYC).", "r²SCAN relaxation of the cell, 2 runs (27 atoms): 366 to 559 s each on 16 vCPUs (AMD EPYC).", "r²SCAN bands in the DFT code (27 atoms): 239 s on 16 vCPUs (Intel Xeon)."]}